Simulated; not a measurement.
{"formula": "RbFeF4", "space_group": "Pbcm", "property": "orbital make-up of the electronic states", "method": {"name": "r²SCAN+U (U = 2.5 eV on Fe), with Löwdin's projections of the states", "program": "our DFT code", "known_error": "In our tests on eleven compounds of Cr to Ni, VASP's U, which acts on other orbitals than our DFT code's, gave the d states 1 to 9 points more of the valence edge, in one made the lowest empty state another band's, and moved the d states' centre up by up to 0.4 eV and the anion's p down by up to 0.6 in the five where those were compared, while another choice of orbitals often changes a share by 10 to 60% of itself."}, "notes": ["Our DFT code projects the states on free atoms' orbitals, made orthogonal by Löwdin's method, and our own script averages over energy, so counts and shares are approximate.", "A shell's centre is the mean energy of the middle 80% of its filled states, over all its element's atoms, and its marks are the means around their 10% and 90% points. Its count includes its share of the bonds, so a formally empty shell has one too.", "What a shell has below the lowest energy that is counted, as in the 2s bands of N, O and F, is left out, so its count can be short.", "Energies are from the valence-band top, and states are counted down to −12 eV, or −17 for Rb 4p. A shell may have gaps between its marks, so its centre is a mean and needn't be a level. Weight in a distant band can pull a mark far out, and the centre too.", "The U lowers the filled states of the shell that it acts on and raises the empty ones, so these figures depend on its size.", "The shares of the highest filled and the lowest empty state are means over any states that are degenerate with them. Those within 0.3 eV can differ, since a flatter band nearby can outweigh that state.", "The rest of the states lies in shells that aren't named, such as most elements' outer s, or in no orbital, as between the atoms. Most metals' empty p shells aren't projected on, so their neighbours' counts and shares take in part of that weight.", "These states are calculated without spin–orbit coupling, which would split Rb 4p.", "The remaining notes are on the crystal's structure and ground state.", "In our tests on five chlorides and bromides, the gap in r²SCAN with a U was up to 1.5 eV too narrow. We have tested no fluoride, whose gap may be several eV too narrow.", "r²SCAN+U can choose the wrong magnetic order, or give one to a crystal that really has none."], "structure": {"cell": {"a": 6.206, "b": 7.67, "c": 7.715}, "sites": [["Rb", "4d", 0.4864, 0.2053, 0.25], ["Fe", "4a", 0, 0, 0], ["F", "4c", 0.0875, 0.25, 0], ["F", "4d", 0.069, 0.514, 0.25], ["F", "8e", 0.2873, 0.5568, 0.5463]], "relaxed_in": "r²SCAN+U (U = 2.5 eV on Fe)", "starting_structure": "a measured one from the Crystallography Open Database"}, "values": {"filled_shells": {"Rb 4p": {"electrons_per_atom": 6.0, "centre_eV": -7.3, "lower_mark_eV": -7.6, "upper_mark_eV": -6.9}, "Fe 3d": {"electrons_per_atom": 5.5, "centre_eV": -5.16, "lower_mark_eV": -6.5, "upper_mark_eV": -1.4}, "F 2p": {"electrons_per_atom": 5.7, "centre_eV": -2.18, "lower_mark_eV": -4.7, "upper_mark_eV": -1.0}}, "shares_within_0.3_eV_of_the_valence_band_top_percent": {"F 2p": 71, "Fe 3d": 26, "the rest": 3}, "shares_within_0.3_eV_of_the_conduction_band_bottom_percent": {"Fe 3d": 91, "F 2p": 8, "the rest": 1}, "shares_of_the_highest_filled_state_percent": {"F 2p": 72, "Fe 3d": 25, "the rest": 3}, "shares_of_the_lowest_empty_state_percent": {"Fe 3d": 94, "F 2p": 5, "the rest": 1}}, "ground_state": {"method": "r²SCAN+U", "program": "our DFT code", "energy_above_hull_meV_per_atom": 0, "magnetic_order": "antiferromagnetic"}, "notes_on_the_results": {"notes": ["The highest energy at which Rb 4p holds most of the states is −6.99 eV, and the next band begins 0.20 eV above that."]}, "run_times": {"this_property": ["Our DFT code, r²SCAN+U single point with density of states (48 atoms, 48 k-points, 280-point k-mesh for the density of states, spin-polarised): 6.4 min on 16 vCPUs (AMD EPYC)."]}}